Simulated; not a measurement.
{"formula": "Rh", "space_group": "P6_3/mmc", "property": "surface energy and work function", "of": {"face": "(1 0 -1 1)", "termination": "half a plane of Rh, with Rh at 0.94 Å and Rh at 1.13 Å beneath it as cut"}, "method": {"name": "r²SCAN on a slab", "program": "dft", "known_error": "In our r²SCAN tests, work functions were 0.2 eV too low on average and up to 0.7 (37 faces of 16 crystals), and five elements' mean surface energies within 21% of measurement; compounds' are untested."}, "notes": ["The surface stress is rough: in our test on one face of a metal, it went from 0.8 to 1.9 N/m with the mesh and the thickness.", "The cut leaves half of one plane on each side, and a face that ends in a whole plane can have very different values.", "The cut breaks 53.2 Rh–Rh (2.69 Å) bonds per nm², for the two new faces together.", "The slab is bare and stoichiometric. A learned potential (PET-OMat) chose its cut and starting positions, from which r²SCAN relaxed it. A reconstruction may have been missed, and no other thickness was tried."], "caution": "The crystal's structure or ground state is in some doubt; see the notes after the results.", "structure": {"cell": {"a": 2.689, "c": 8.776}, "sites": [["Rh", "2a", 0, 0, 0], ["Rh", "2c", "1/3", "2/3", 0.25]], "relaxed_in": "r²SCAN", "starting_structure": "a calculated one from the Alexandria database", "slab": {"atoms": 56, "thickness_A": 15.8, "surface_cell": {"a": 2.69, "b": 18.16, "gamma": 90.0}}}, "values": {"surface_energy_J_per_m2": 2.44, "work_function_eV": 4.99, "tensile_surface_stress_averaged_over_directions_N_per_m": 2.5, "outer_atoms_move_out_from_slab_middle_A": {"Rh": -0.17}}, "measured": ["Measured on Rh (Fm-3m): work function 4.58 eV (effective work function).", "Measured on Rh (fcc, Fm-3m): work function 4.75 eV (polycrystal).", "Measured on Rh (fcc, Fm-3m): work function 4.9 eV."], "ground_state": {"method": "r²SCAN", "program": "dft", "energy_above_hull_meV_per_atom": 22, "magnetic_order": "none"}, "notes_on_the_results": {"notes": ["Another cut of this face gives 2.44 J/m², as the mean of its two sides.", "The remaining notes are on the crystal's structure and ground state.", "Another structure of this formula, a measured one (COD 9008482) in space group Fm-3m, lies 22 meV per atom below the crystal."]}, "run_times": {"this_property": ["The learned potential PET-OMat, first guess at the structure, which DFT may not use (4 atoms): 6 s on 4 vCPUs (AMD EPYC).", "The learned potential PET-OMat, screening and relaxations of candidate slabs, 3 runs (at most 112 atoms): from 21 s (1 face) to 84 s (14 faces) on 16 vCPUs (AMD EPYC), summing to 2.2 min.", "r²SCAN relaxation in a fixed cell (8 atoms, 196 k-points, cell with vacuum, 3 steps): 28 s on 4 vCPUs (Intel Xeon).", "r²SCAN relaxation in a fixed cell, 3 runs (cell with vacuum): from 59 s (28 atoms, 70 k-points, 5 steps) to 3.0 min (56 atoms, 28 k-points, 6 steps) on 16 vCPUs (Intel Xeon), summing to 5.8 min.", "r²SCAN single point, 5 runs: from 12 s (4 atoms, 3,528 k-points) to 2.3 min (8 atoms, 1,827 k-points) on 4 vCPUs (Intel Xeon), summing to 6.6 min.", "r²SCAN single point, 3 runs (cell with vacuum): from 30 s (28 atoms, 147 k-points) to 2.2 min (56 atoms, 63 k-points) on 16 vCPUs, summing to 3.6 min.", "Together these used 3.6 vCPU-hours.", "These runs were for 4 cuts of its faces together."]}}